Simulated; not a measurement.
{"formula": "AgSO3", "space_group": "P2_1/c", "property": "band gap", "method": {"name": "HSE06, without phonons or spin–orbit coupling, but for the values that name the coupling", "program": "dft"}, "notes": ["Coordinates of k are in the reciprocal axes of the conventional cell."], "structure": {"cell": {"a": 5.707, "b": 6.04, "c": 10.19, "beta": 119.96}, "sites": [["Ag", "4e", 0.1984, 0.1162, 0.2559], ["S", "4e", 0.1527, 0.6215, 0.0663], ["O", "4e", 0.0068, 0.7798, 0.1092], ["O", "4e", 0.2373, 0.7116, 0.9638], ["O", "4e", 0.3629, 0.4958, 0.1937]], "relaxed_in": "r²SCAN", "starting_structure": "a calculated one from the Alexandria database"}, "values": {"band_gap_eV": 4.82, "gap_type": "indirect", "valence_top_at": "zone-boundary point k = (0, 0.5, 0)", "conduction_bottom_at": "Γ", "least_direct_gap_eV": 4.86, "least_direct_gap_at": "Γ", "band_gap_with_spin_orbit_eV": 4.77}, "ground_state": {"method": "r²SCAN", "program": "dft", "energy_above_hull_meV_per_atom": 62, "band_gap_eV": 3.47, "magnetic_order": "none"}, "notes_on_the_results": {"notes": ["The gap with spin–orbit coupling is HSE06's, less the 0.05 eV that the coupling takes from the gap in r²SCAN on this structure."], "on_the_method": {"known_error": "In our tests on crystals other than halides to which it gave 4 to 6 eV, HSE06 missed 14 measured band gaps by 0.4 eV on average, nearly always too narrow, and 28 edges of absorption by as much, either way."}}, "run_times": {"this_property": ["HSE06 single point with band energies (20 atoms, 24 k-points, bands at 6 k-points): 46 s on 16 vCPUs (AMD EPYC).", "r²SCAN+SOC single point with band energies (20 atoms, 36 k-points, with a search for the band edges over many further k-points): 15 s on 16 vCPUs (AMD EPYC).", "Together these used 16 vCPU-minutes.", "Of these, the runs added for a study of the band edges with spin–orbit coupling (methods run: r²SCAN+SOC) used 4.0 vCPU-minutes.", "A calculation may also rest on runs that weren't added for it."]}}